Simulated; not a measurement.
{"formula": "RaLa3Sc4O11(OH)", "space_group": "Pm", "property": "relaxed structure and formation energy", "method": {"name": "r²SCAN", "program": "dft", "known_error": "On oxides and halides in our tests, it missed measured formation enthalpies by 0.07 eV per atom and volumes by 1% on average."}, "notes": ["A learned potential took the relaxation's first steps, and DFT finished it. No distortion of lower symmetry was looked for, except any that an order of spins or orbitals brings, so the crystal may be unstable against one.", "The values with spin–orbit coupling rest on a further run, with no atom moved. All the others leave it out.", "The hull is built from a list of measured and predicted phases of these elements, in the same method. Most of those were relaxed by a learned potential and then loosely by DFT, which in a few left the potential's cell as it was.", "In our tests the cohesive energies of 22 transition metals missed by 0.4 eV per atom on average, and a compound carries its elements' errors in proportion.", "A label such as La1 counts that element's sites, in the structure's order.", "Our list of phases has no other structure of this formula, so none was compared.", "Nearly all the compounds of Ra from which the hull is built are copies of like elements' compounds, so a missing competing phase is likelier than usual.", "Radium has no stable isotope, so this crystal is radioactive.", "The gap in r²SCAN is typically 20 to 30% too narrow, by our tests."], "structure": {"cell": {"a": 5.772, "b": 8.224, "c": 5.846, "beta": 91.09}, "sites": [["Ra", "1a", 0.0001, 0, 0.0013], ["La", "1a", 0.4866, 0, 0.4672], ["La", "1b", 0.5183, 0.5, 0.5423], ["La", "1b", 0.9894, 0.5, 0.0624], ["Sc", "2c", 0.0098, 0.2527, 0.5228], ["Sc", "2c", 0.4995, 0.2693, 0.0147], ["O", "1a", 0.546, 0, 0.0352], ["O", "1a", 0.8987, 0, 0.5105], ["O", "1b", 0.1032, 0.5, 0.5025], ["O", "1b", 0.3959, 0.5, 0.9686], ["O", "2c", 0.2407, 0.2248, 0.2466], ["O", "2c", 0.3074, 0.191, 0.7236], ["O", "2c", 0.7304, 0.3089, 0.2905], ["O", "2c", 0.7866, 0.3112, 0.7982], ["H", "1a", 0.4372, 0, 0.9061]], "relaxed_in": "r²SCAN", "before_relaxation": {"source": "a guess, made by putting other elements into another crystal's structure, with its cell estimated from like compounds, by learned potentials and a fit to DFT's volumes", "space_group": "Pm", "cell": {"a": 5.756, "b": 8.239, "c": 5.839, "beta": 90.96}, "sites": [["Ra", "1a", 0, 0, 0], ["La", "1a", 0.4856, 0, 0.4717], ["La", "1b", 0.5213, 0.5, 0.5417], ["La", "1b", 0.9867, 0.5, 0.0591], ["Sc", "2c", 0.0098, 0.2537, 0.5228], ["Sc", "2c", 0.498, 0.2698, 0.016], ["O", "1a", 0.5498, 0, 0.0396], ["O", "1a", 0.901, 0, 0.5118], ["O", "1b", 0.1047, 0.5, 0.5012], ["O", "1b", 0.3958, 0.5, 0.9677], ["O", "2c", 0.2426, 0.2212, 0.2496], ["O", "2c", 0.3046, 0.1898, 0.7274], ["O", "2c", 0.7326, 0.3108, 0.2871], ["O", "2c", 0.7837, 0.3112, 0.7948], ["H", "1a", 0.4405, 0, 0.911]]}}, "values": {"formation_energy_eV_per_atom": -3.505, "energy_above_hull_meV_per_atom": 46, "cohesive_energy_eV_per_atom": 6.64, "band_gap_eV": 4.35, "gap_is_direct": true, "least_direct_gap_eV": 4.35, "density_g_per_cm3": 6.08, "volume_Å3_per_atom": 13.21, "magnetic_order": "none", "formation_energy_with_spin_orbit_eV_per_atom": -3.505, "band_gap_with_spin_orbit_eV": 4.32, "least_direct_gap_with_spin_orbit_eV": 4.32, "dimensions_of_bonding": 3, "is_polar": true, "nearest_neighbours_Å": {"O–H": 0.97, "Sc–O": 2.01, "La–O": 2.39, "Ra–O": 2.63}, "neighbours": {"Ra": "10 O at 2.63 to 3.15 Å [2 more O at 3.44 Å]", "La1 and La2": "8 O (6 at 2.39 to 2.65 and 2 at 3.02 to 3.09 Å) [more O from 3.25 Å]", "La3": "8 O at 2.42 to 2.89 Å [1 more O at 3.35 Å]", "Sc1": "6 O at 2.11 to 2.18 Å [ScO₆ octahedron, angles 83 to 97°]", "Sc2": "6 O at 2.01 to 2.23 Å [ScO₆ octahedron, uneven bonds, angles 79 to 98°]", "O1": "1 H at 0.97 Å, 2 Sc at 2.23 Å (Sc–O–Sc 165°), 1 La at 2.56 Å and 2 Ra at 2.63 and 3.15 Å", "O2": "2 Sc at 2.18 Å, 1 La at 2.39 Å and 2 Ra at 2.92 and 3.04 Å", "O3 and O4": "2 Sc at 2.01 to 2.11 Å (142 to 150° apart) and 2 La at 2.40 to 2.64 Å", "O5": "2 Sc at 2.07 and 2.13 Å (162° apart), 2 La at 2.65 and 2.89 Å and 1 Ra at 2.71 Å", "O6": "1 H at 2.03 Å (bonded to another atom), 2 Sc at 2.11 and 2.12 Å (Sc–O–Sc 141°), 2 La at 2.42 and 3.02 Å and 1 Ra at 2.89 Å", "O7": "2 Sc at 2.10 and 2.14 Å (156° apart) and 3 La (1 at 2.49, 1 at 2.56 and 1 at 3.09 Å)", "O8": "2 Sc at 2.13 and 2.14 Å (154° apart), 2 La at 2.47 and 2.64 Å and 1 Ra at 3.07 Å", "H": "1 O at 0.97 Å, facing 2 O at 2.03 Å (O–H···O 129°)"}, "shortest_distances_of_other_pairs_Å": {"La–Sc": 3.35, "Ra–Sc": 3.49, "Sc–Sc": 3.8, "Ra–La": 3.87, "La–La": 3.94}, "lowest_mixture_of_other_formulas": [{"formula": "LaScO3", "space_group": "Pnma", "share_of_atoms": 0.476, "formation_energy_eV_per_atom": -3.833, "structure_is_from": "the Materials Project"}, {"formula": "RaLa2Sc2O7", "space_group": "P4_2/mnm", "share_of_atoms": 0.286, "formation_energy_eV_per_atom": -3.655, "structure_is_by_analogy": true}, {"formula": "Sc2O3", "space_group": "Ia-3", "share_of_atoms": 0.119, "formation_energy_eV_per_atom": -3.857, "structure_is_from": "the Materials Project"}, {"formula": "Ra(OH)2", "space_group": "P2_1/c", "share_of_atoms": 0.119, "formation_energy_eV_per_atom": -1.869, "structure_is_by_analogy": true}], "energy_above_that_mixture_meV_per_atom": 46}, "notes_on_the_results": {"notes": ["Through its 10 O, Ra shares faces with 1 La and 4 Sc, edges with 4 La and 4 Sc, and corners with 4 Ra and 5 La. Through its 8 O, La1 shares faces with 1 Ra and 2 Sc, edges with 2 Ra, 2 La and 4 Sc, and corners with 1 Ra, 4 La and 2 Sc. Through its 8 O, La2 shares faces with 2 Sc, edges with 4 La and 4 Sc, and corners with 4 Ra, 2 La and 2 Sc. Through its 8 O, La3 shares faces with 2 Sc, edges with 2 Ra, 2 La and 4 Sc, and corners with 6 La and 2 Sc. Through its 6 O, Sc1 shares faces with 1 Ra and 1 La, edges with 1 Ra and 4 La, and corners with 1 La and 6 Sc (Sc–O–Sc 141 to 162°). Through its 6 O, Sc2 shares faces with 1 Ra and 2 La, edges with 1 Ra and 2 La, and corners with 2 La and 6 Sc (Sc–O–Sc 141 to 165°).", "The formation energy is relative to bcc Ra, double hcp La, hcp Sc (ferromagnetic in r²SCAN, unlike the real metal; the moments lower that metal by about 40 meV per Sc atom), O₂ molecules and H₂ molecules.", "The relaxed crystal is itself among the listed phases, one built by analogy with a form of BaLa₃Sc₄O₁₂H.", "No moments survive from a start with parallel spins.", "The band gap is direct, at Γ."]}, "run_times": {"relaxation_and_ground_state": ["The learned potential PET-MAD, first guess at the structure, which DFT may not use (21 atoms): 15 s on 4 vCPUs (Intel Xeon).", "r²SCAN single point, 2 runs (21 atoms): 19 s (24 k-points) and 1.9 min (36 k-points, spin-polarised) on 4 vCPUs (Intel Xeon).", "r²SCAN single point (21 atoms, 150 k-points): 21 s on 16 vCPUs (Intel Xeon).", "r²SCAN relaxation (21 atoms, 36 k-points, 9 steps): 75 s on 16 vCPUs (Intel Xeon).", "r²SCAN single point with band energies (21 atoms, 36 k-points, bands at 98 k-points): 42 s on 16 vCPUs (Intel Xeon).", "r²SCAN single point with band energies (21 atoms, 36 k-points, bands at 5 k-points): 38 s on 4 vCPUs (Intel Xeon).", "r²SCAN+SOC single point with band energies (21 atoms, 24 k-points, bands at 12 k-points): 89 s on 16 vCPUs (Intel Xeon).", "Together these used 73 vCPU-minutes."]}}